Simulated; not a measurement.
{"formula": "SrCa3Zn4", "space_group": "P4/mmm", "property": "plasma frequency and Fermi velocity", "method": {"name": "r²SCAN", "program": "The DFT code and BoltzTraP2 26.3.1", "known_error": "In our tests on 28 metals, its plasma frequencies missed the measured ones by 13% in the median and were mostly too high, most of all in the magnets Fe and FeSn, at 1.7 and 2.6 times the measured."}, "notes": ["BoltzTraP2 interpolated the bands from 1638 irreducible k-points. The sums over the Fermi surface are at 300 K, without spin–orbit coupling. The plasma frequency is Drude's, unscreened. All electrons are taken to have one mean free path λ, which isn't calculated. Correlations that make electrons heavier are left out."], "values": {"plasma_frequency_eV": 5.3, "rms_fermi_velocity_1e5_m_per_s": 6.54, "resistivity_times_mean_free_path_1e-16_ohm_m2": 12.2, "lowest_plasma_frequency_eV": 5.15, "highest_plasma_frequency_eV": 5.38, "resistivity_times_mean_free_path_along_best_axis_1e-16_ohm_m2": 12.2, "resistivity_times_mean_free_path_along_worst_axis_1e-16_ohm_m2": 12.3}, "structure": {"cell": {"a": 5.274, "c": 7.367}, "sites": [["Sr", "1a", 0, 0, 0], ["Ca", "1b", 0, 0, 0.5], ["Ca", "1c", 0.5, 0.5, 0], ["Ca", "1d", 0.5, 0.5, 0.5], ["Zn", "4i", 0, 0.5, 0.2648]], "relaxed_in": "r²SCAN", "starting_structure": "a calculated one from the Alexandria database"}, "ground_state": {"method": "r²SCAN", "program": "dft", "energy_above_hull_meV_per_atom": 43, "magnetic_order": "none"}, "notes_on_the_results": {"notes": ["The plasma frequency is 5.38 eV in the ab plane and 5.15 along c, with a root mean square of 5.30. On their own k-mesh, these sums have 0.64 states per eV and atom at the Fermi level.", "The resistivity times λ is 12.2 × 10⁻¹⁶ Ω m² in the ab plane and 12.3 along c, with a harmonic mean of 12.2."]}, "run_times": {"this_property": ["r²SCAN single point with band energies, 2 runs (8 atoms, 216 k-points): 14 s (bands at 50 k-points) and 23 s (bands at 105 k-points) on 4 vCPUs (AMD EPYC).", "r²SCAN single point with band energies, 7 runs (8 atoms, 216 k-points): from 6 s (bands at 320 k-points) to 31 s (bands at 1,638 k-points) on 16 vCPUs (AMD EPYC), summing to 99 s.", "BoltzTraP2, band interpolation and Boltzmann transport, 5 runs (8 atoms, 6 bands): from 8 s (50 irreducible k-points) to 33 s (1,638 irreducible k-points) on 4 vCPUs (AMD EPYC), summing to 71 s.", "Together these used 34 vCPU-minutes."]}}